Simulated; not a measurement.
{"formula": "Sr(N3)F", "space_group": "P2_1/m", "property": "refractive index and optical absorption", "method": {"name": "r²SCAN by independent particles, moved to HSE06's gap, without excitons, local fields, phonons or spin–orbit coupling", "program": "dft", "known_error": "In our tests on 54 crystals with direct gaps over 1.2 eV, it missed the refractive index measured below the gap by 3% on average, while Abbe numbers were about a quarter too high, and absorption near the edge was often only half the measured."}, "notes": ["Local fields, which are strong in a molecule or a molecular ion, would lower the index most along its bonds, and can halve the birefringence.", "The onsets rest on HSE06's gap, which is too narrow in such halides, and leave out excitons, which lower a real edge and so take back part of that error. In our tests on five, that gap lay from 1.5 eV under the measured edge of absorption to 0.3 above it.", "Coordinates of k are in the reciprocal axes of the conventional cell.", "The remaining notes are on the crystal's structure and ground state.", "r²SCAN makes azides too stable beside N₂. So an azide can seem stable though the real one would release energy by giving off N₂.", "The gap in r²SCAN is typically 20 to 30% too narrow, by our tests."], "structure": {"cell": {"a": 5.57, "b": 3.91, "c": 6.723, "beta": 100.08}, "sites": [["Sr", "2e", 0.1685, 0.25, 0.3075], ["N", "2e", 0.1414, 0.25, 0.8831], ["N", "2e", 0.3373, 0.25, 0.8403], ["N", "2e", 0.5307, 0.25, 0.7966], ["F", "2e", 0.8076, 0.25, 0.4714]], "relaxed_in": "r²SCAN", "starting_structure": "a calculated one from the Alexandria database"}, "values": {"refractive_index_at_long_wavelengths": 1.75, "electronic_permittivity": 3.16, "refractive_index_at_589_nm": 1.78, "refractive_index_at_589_nm_by_polarisation": {"at 25° from c": 1.52, "along b": 1.54, "at 15° from a": 2.28}, "birefringence_at_long_wavelengths": 0.693, "birefringence_at_589_nm": 0.756, "abbe_number": 34, "onset_of_direct_absorption_at_1_per_μm_eV": 6.04, "onset_above_band_gap_eV": 0.34, "onset_of_direct_absorption_at_10_per_μm_eV": 6.12, "direct_absorption_at_589_nm_per_μm": 0, "efficiency_of_an_ideal_solar_cell_0.5_μm_thick_by_direct_absorption_percent": 0.0}, "ground_state": {"method": "r²SCAN", "program": "dft", "energy_above_hull_meV_per_atom": 77, "magnetic_order": "none"}, "notes_on_the_results": {"notes": ["Every transition is moved up by 0.92 eV, which makes the least direct gap 5.98 eV, as in HSE06. The band gap in HSE06 is 5.70 eV, and without phonons nothing is absorbed between the two.", "The transition across r²SCAN's least direct gap, at the zone-boundary point k = (0.5, 0, 0), is forbidden or nearly so: its Kane energy 2|p|²/m is under 0.01 eV. The first transition at that point whose mean Kane energy is 1 eV or more lies 0.27 eV higher.", "Some polarisation reaches 1 per μm at 6.01 eV, and at 6.14 eV all of them do, a spread of 0.12 eV. The first polarisation lies at 4° from a and the last at 23° from c, 82° apart.", "Up to 13 eV, the mean ε₂, smoothed by 0.1 eV, has peaks of 11 at 6.9 eV, 1.3 at 9.2 eV and 3.0 at 12.5 eV.", "The mean indices, the absorption, its onsets and the efficiency are from n and k averaged over the three principal polarisations, whose permittivities are the eigenvalues of the complex tensor. The electronic permittivity is the mean of those eigenvalues in the static limit, and so needn't be the mean index squared."]}, "run_times": {"this_property": ["HSE06 single point with band energies (10 atoms, 50 k-points, bands at 11 k-points): 11 s on 16 vCPUs (AMD EPYC).", "r²SCAN single point with independent-particle optics (10 atoms, 120 k-points, 60-point k-mesh for the optics, 74 bands, k·p interpolation between the k-points): 28 s on 4 vCPUs (AMD EPYC).", "r²SCAN single point with independent-particle optics (10 atoms, 120 k-points, 1 k-point for the optics, 30 empty bands): 11 s on 4 vCPUs (AMD EPYC).", "Together these used 5.5 vCPU-minutes."]}}